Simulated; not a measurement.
{"molecule": "PtMe3(OH)", "what": "How hydroxotrimethylplatinum ionises, takes up an electron and breaks into ions, in the gas", "formula": "C3H10OPt", "ligands": {"Me": "methyl", "OH": "hydroxo"}, "about": "Each species is calculated as one molecule in vacuum, in its lowest form found. Molecules are chosen to fill series, and some have never been made.", "series": ["The ions of MMe3(OH), in the gas", "The ions of PtMe3X, in the gas", "Ions by the loss of Me from MMe3(OH), in the gas", "Ions by the loss of Me from PtMe3X, in the gas", "Ions by the loss of OH from MMe3(OH), in the gas", "Ions by the loss of X from PtMe3X, in the gas"], "method": {"program": "PySCF 2.15.1, with density fitting. Our own code converges most of its orbitals, by direct minimisation, moves the atoms, and does some of its sums in a faster order.", "structures": "Relaxed in ωB97X-D3(BJ) and def2-TZVP (def2-SVP on C and H past 12 atoms), with core potentials beyond Kr, and with diffuse s and p functions for an anion. Differences of its forces gave the harmonic vibrations. Hirshfeld's charges and spins rest on spherical, spin-restricted Hartree–Fock atoms in their ground configurations, with fractional fillings.", "search": "A neutral's shapes, conformers and spins were searched with the learned potential OrbMol-v2, and then with DFT. Each ion was relaxed in its likely spins, first in def2-SVP, from the neutral's structure, from forms that the potential proposed and, with up to 8 atoms, from stretched and bent ones. It's the lowest form that any start reached, even if its bonds changed. Other isomers weren't searched for, and may lie lower.", "energies": "Differences of single points on those structures, with all electrons and scalar relativity (X2C), in x2c-TZVPPall with diffuse s, p and d functions (on H, x2c-TZVPall with a diffuse s). Each electronic state is the lowest found in ωB97X-D3(BJ), and the other methods start from it. Open shells are unrestricted, and so is a singlet where that was found to lower it. The main method is ωB97M-V, whose VV10 term is added after convergence, and B2GP-PLYP is a double hybrid. Each species has the spin that is lowest in ωB97M-V, unless all three other functionals put another lower. PBE0, and r²SCAN more so, tend to spread a hole or an extra electron too widely, which makes such ions too stable. An anion counts only if it holds its electron, in ωB97M-V and at its own structure, since the energy of one that doesn't depends on the basis.", "CCSD(T)": "On BHandHLYP's determinant of the same state, in x2c-QZVPPall with diffuse s to f functions (on H, x2c-TZVPPall with diffuse s and p). The empty orbitals are cut to the natural ones with fillings over about 10⁻⁴, and MP2 adds the rest. The valence is correlated, with the outer core of groups 1 to 12 and the filled d shell of groups 13 and 14. It isn't extrapolated to a complete basis.", "shared_terms": "Every method's value includes the same spin–orbit shift, from two-component X2C with Boettger's screening, in a split-valence basis, with 30% exact and 70% non-collinear Slater exchange, whose spin part is scaled where a transition metal's spin would otherwise change. In tests that scaling itself lowered a state by up to 0.14 eV (2% of an ionisation energy), and which states had it isn't recorded. The shift can also miss much of a degenerate level's lowering, which matters most in small radicals of heavy metals. Adiabatic values and thresholds are for 0 K, with the same unscaled zero-point energies. Vertical ones have none. An affinity is positive where the anion lies below the neutral.", "neutrals_whose_search_was_refined_in_PBE0-D3(BJ)_in_dft": ["PtMe3(OH)", "CH3", "PtMe3", "OH"]}, "checks_against_measurements": ["On 24 measured vertical ionisation energies of transition metals' compounds (d⁰ and d¹⁰ halides and oxides, metallocenes and two carbonyls), ωB97M-V is off by a mean of 0.22 eV (2.3%), which passes the limit of 5% that was set beforehand, as do its trends. It had no case like this one, so this counts as unchecked.", "On 23 measured adiabatic ionisation energies of transition metals' compounds (small oxides, carbonyls, Cp compounds and three monofluorides), ωB97M-V is off by a mean of 0.22 eV (2.9%), which passes the limit of 5% that was set beforehand, as do its trends. It had no case like this one, so this counts as unchecked.", "On 36 measured adiabatic electron affinities of transition metals' compounds (mostly oxides and carbonyls, with only two halides), ωB97M-V is off by a mean of 0.20 eV (9.8%), which passes the limit of 12% that was set beforehand, as do its trends. It had no case like this one, so this counts as unchecked.", "On 14 measured vertical detachment energies (two thirds of them of metal halides' closed-shell anions), ωB97M-V is off by a mean of 0.13 eV (2.7%), but that is too few to judge. It gave no value for 1 more. Its mean signed error is -2.0%, and its largest is 0.22 eV. Its differences between related molecules are 17% off, and 5 of the 5 that are clearly not zero have the right sign. The other methods' mean errors are PBE0-D3(BJ) 11.1% on 14, r²SCAN-D4 15.0% on 14, B2GP-PLYP-D3(BJ) 5.4% on 14, CCSD(T) 1.2% on 14.", "On 16 measured thresholds of dissociative ionisation (of halomethanes, three hydrides and three carbonyls), ωB97M-V is off by a mean of 0.25 eV (2.1%), which passes the limit of 3% that was set beforehand, as do its trends. It had no case like this one, so this counts as unchecked.", "Vertical affinities and the other thresholds have no check of their own."], "check_of_the_search": "120 of these molecules, of up to 25 atoms, were drawn at random and calculated again from other starts, with twice the search. Of 63 main-group ones, 59 kept their ionisation energies and adiabatic affinity within 0.05 eV (about 0.5% of an ionisation energy), and in 1 a value changed by over 0.2 eV or only one search found the ion. Of 57 with a transition metal, 54 kept their ionisation energies and adiabatic affinity within 0.05 eV (about 0.5% of an ionisation energy), and in none a value changed by over 0.2 eV or only one search found the ion.", "check_in_a_second_code": "Psi4 1.11 repeated ωB97M-V's single points for 56 small molecules drawn at random, from its own first guess and with no search for the electronic state. Of 99 adiabatic ionisation energies and affinities, 88 agree within 0.02 eV (about 0.2% of an ionisation energy, or 1% of an affinity), and 9 differ by over 0.1 eV. In 8 of those Psi4's total energies are the higher, as they would be if it stopped in a higher state. The median difference is 0.3 meV. ", "ionisation": {"vertical_ionisation_energy": {"eV": {"ωB97M-V": 8.78, "PBE0-D3(BJ)": 8.6, "r²SCAN-D4": 8.44, "B2GP-PLYP-D3(BJ)": 8.78, "CCSD(T)": 8.9}, "agreement": "They agree on its sign, and span 0.46 eV (5% of ωB97M-V's).", "of_which_eV": {"spin–orbit": -0.04}}, "adiabatic_ionisation_energy": {"the_ion_is": "rearranged", "eV": {"ωB97M-V": 7.73, "PBE0-D3(BJ)": 7.66, "r²SCAN-D4": 7.76, "B2GP-PLYP-D3(BJ)": 7.94, "CCSD(T)": 7.95}, "agreement": "They agree on its sign, and span 0.29 eV (4% of ωB97M-V's).", "of_which_eV": {"zero-point": 0.06, "spin–orbit": -0.04}}, "the_ion's_relaxation_from_the_neutral's_structure_in_ωB97M-V_eV": -1.11, "the_orbital_that_is_emptied_in_ωB97M-V": {"percent_on": {"Pt 5d": 47, "O 2p": 31, "C 2p": 9, "H 1s": 5}, "rms_radius_Å": 1.7, "without_that_electron_it_is_a": "doublet"}, "notes": ["PtMe3(OH)⁺ has 1 stretched or broken Pt–C bond (3.28 Å) and 1 new C–C contact at a bonding distance (1.52 Å).", "A spectrum is unlikely to show the adiabatic value, since that form is so unlike the neutral, and a barrier may lie between them.", "In the search's def2-SVP, the lowest form with the neutral's bonds is a doublet 0.7 eV higher, which may not be a minimum."]}, "attachment": {"vertical_electron_affinity": {"eV": {"ωB97M-V": 0.34, "PBE0-D3(BJ)": 0.37, "r²SCAN-D4": 0.41, "B2GP-PLYP-D3(BJ)": 0.33, "CCSD(T)": 0.37}, "agreement": "They agree on its sign, and span 0.08 eV (24% of ωB97M-V's).", "of_which_eV": {"spin–orbit": 0.02}}, "adiabatic_electron_affinity": {"the_ion_is": "loosely held pieces", "eV": {"ωB97M-V": 1.87, "PBE0-D3(BJ)": 1.7, "r²SCAN-D4": 1.5, "B2GP-PLYP-D3(BJ)": 1.56, "CCSD(T)": 1.75}, "agreement": "They agree on its sign, and span 0.37 eV (20% of ωB97M-V's).", "of_which_eV": {"zero-point": 0.06, "spin–orbit": 0.11}}, "anion's_vertical_detachment_energy": {"the_ion_is": "loosely held pieces", "eV": {"ωB97M-V": 2.69, "PBE0-D3(BJ)": 2.66, "r²SCAN-D4": 2.7, "B2GP-PLYP-D3(BJ)": 2.89, "CCSD(T)": 2.95}, "agreement": "They agree on its sign, and span 0.29 eV (11% of ωB97M-V's).", "of_which_eV": {"spin–orbit": -0.14}}, "the_ion's_relaxation_from_the_neutral's_structure_in_ωB97M-V_eV": -1.38, "the_extra_electron's_orbital_in_the_relaxed_anion_in_ωB97M-V": {"percent_on": {"Pt 5d": 46, "Pt 6s": 43, "C 2p": 7}, "rms_radius_Å": 1.6, "without_that_electron_it_is_a": "triplet"}, "notes": ["PtMe3(OH)⁻ has 2 stretched or broken Pt–C bonds (3.87, 3.94 Å) and 1 new C–C contact at a bonding distance (1.53 Å). Without the long bonds, its pieces are CH4OPt (Hirshfeld charge -0.91) and C2H6 (Hirshfeld charge -0.09).", "A spectrum is unlikely to show the adiabatic value, since that form is so unlike the neutral, and a barrier may lie between them.", "In the search's def2-SVP, the lowest form with the neutral's bonds is a doublet 0.5 eV higher, which may not be a minimum."]}, "breaking": {"a_threshold_is": "The least energy that an electron has to bring, for two parts at rest in their lowest forms. An ion can appear later than that, since no barrier or rate of breaking is calculated, and attachment happens only at the molecule's resonances, which aren't calculated either. A negative threshold means that the step gives out energy. To break a bond into neutrals or an ion pair, an electron usually has to excite the molecule first, which can take several eV more than the energy given. Only the breaks that are listed were calculated, and another, such as one within a ligand or the loss of H2 or HX, may need less.", "breaks": [{"parts": [{"species": "PtMe2(OH)", "name": "hydroxodimethylplatinum", "spins": {"PtMe2(OH)": "doublet", "PtMe2(OH)⁺": "singlet", "PtMe2(OH)⁻": "singlet"}, "in_ωB97M-V_eV": {"adiabatic ionisation energy": 7.9, "adiabatic electron affinity": 2.24}}, {"species": "CH3", "name": "methyl radical", "spins": {"CH3": "doublet", "CH3⁺": "singlet", "CH3⁻": "singlet"}, "in_ωB97M-V_eV": {"adiabatic ionisation energy": 9.74, "adiabatic electron affinity": 0.05}}], "thresholds": [{"bond dissociation energy at 0 K": "PtMe3(OH) → PtMe2(OH) + CH3", "eV": {"ωB97M-V": 2.07, "PBE0-D3(BJ)": 2.03, "r²SCAN-D4": 1.93, "B2GP-PLYP-D3(BJ)": 2.19, "CCSD(T)": 2.21}, "agreement": "They agree on its sign, and span 0.28 eV (14% of ωB97M-V's).", "of_which_eV": {"zero-point": -0.23, "spin–orbit": -0.04}}, {"dissociative ionisation": "e⁻ + PtMe3(OH) → PtMe2(OH)⁺ + CH3 + 2 e⁻", "eV": {"ωB97M-V": 9.97, "PBE0-D3(BJ)": 9.85, "r²SCAN-D4": 9.7, "B2GP-PLYP-D3(BJ)": 9.96, "CCSD(T)": 10.05}, "agreement": "They agree on its sign, and span 0.35 eV (4% of ωB97M-V's).", "of_which_eV": {"zero-point": -0.2, "spin–orbit": -0.09}, "dissociation_energy_of_PtMe3(OH)⁺_into_these_in_ωB97M-V_eV": 2.24}, {"dissociative ionisation": "e⁻ + PtMe3(OH) → PtMe2(OH) + CH3⁺ + 2 e⁻", "eV": {"ωB97M-V": 11.81, "PBE0-D3(BJ)": 12.03, "r²SCAN-D4": 12.08, "B2GP-PLYP-D3(BJ)": 11.97, "CCSD(T)": 12.01}, "agreement": "They agree on its sign, and span 0.27 eV (2% of ωB97M-V's).", "of_which_eV": {"zero-point": -0.18, "spin–orbit": -0.04}, "dissociation_energy_of_PtMe3(OH)⁺_into_these_in_ωB97M-V_eV": 4.08}, {"dissociative attachment": "e⁻ + PtMe3(OH) → PtMe2(OH)⁻ + CH3", "eV": {"ωB97M-V": -0.17, "PBE0-D3(BJ)": -0.07, "r²SCAN-D4": -0.08, "B2GP-PLYP-D3(BJ)": -0.13, "CCSD(T)": -0.2}, "agreement": "They agree on its sign, and span 0.13 eV (76% of ωB97M-V's).", "of_which_eV": {"zero-point": -0.26, "spin–orbit": 0.05}, "dissociation_energy_of_PtMe3(OH)⁻_into_these_in_ωB97M-V_eV": 1.7}, {"dissociative attachment": "e⁻ + PtMe3(OH) → PtMe2(OH) + CH3⁻", "eV": {"ωB97M-V": 2.02, "PBE0-D3(BJ)": 2.11, "r²SCAN-D4": 2.06, "B2GP-PLYP-D3(BJ)": 2.24, "CCSD(T)": 2.15}, "agreement": "They agree on its sign, and span 0.22 eV (11% of ωB97M-V's).", "of_which_eV": {"zero-point": -0.26, "spin–orbit": -0.04}, "dissociation_energy_of_PtMe3(OH)⁻_into_these_in_ωB97M-V_eV": 3.89}, {"ion pair": "e⁻ + PtMe3(OH) → PtMe2(OH)⁻ + CH3⁺ + e⁻", "eV": {"ωB97M-V": 9.56, "PBE0-D3(BJ)": 9.93, "r²SCAN-D4": 10.07, "B2GP-PLYP-D3(BJ)": 9.65, "CCSD(T)": 9.6}, "agreement": "They agree on its sign, and span 0.51 eV (5% of ωB97M-V's).", "of_which_eV": {"zero-point": -0.22, "spin–orbit": 0.05}}]}, {"parts": [{"species": "PtMe3", "name": "trimethylplatinum", "spins": {"PtMe3": "doublet", "PtMe3⁺": "singlet", "PtMe3⁻": "singlet"}, "in_ωB97M-V_eV": {"adiabatic ionisation energy": 6.58, "adiabatic electron affinity": 2.0}}, {"species": "OH", "name": "hydroxyl radical", "spins": {"OH": "doublet", "OH⁺": "triplet", "OH⁻": "singlet"}, "in_ωB97M-V_eV": {"adiabatic ionisation energy": 12.98, "adiabatic electron affinity": 1.7}}], "thresholds": [{"bond dissociation energy at 0 K": "PtMe3(OH) → PtMe3 + OH", "eV": {"ωB97M-V": 3.06, "PBE0-D3(BJ)": 2.99, "r²SCAN-D4": 3.07, "B2GP-PLYP-D3(BJ)": 3.16, "CCSD(T)": 3.2}, "agreement": "They agree on its sign, and span 0.21 eV (7% of ωB97M-V's).", "of_which_eV": {"zero-point": -0.23, "spin–orbit": 0.01}}, {"dissociative ionisation": "e⁻ + PtMe3(OH) → PtMe3⁺ + OH + 2 e⁻", "eV": {"ωB97M-V": 9.64, "PBE0-D3(BJ)": 9.49, "r²SCAN-D4": 9.58, "B2GP-PLYP-D3(BJ)": 9.57, "CCSD(T)": 9.69}, "agreement": "They agree on its sign, and span 0.20 eV (2% of ωB97M-V's).", "of_which_eV": {"zero-point": -0.15, "spin–orbit": 0.02}, "dissociation_energy_of_PtMe3(OH)⁺_into_these_in_ωB97M-V_eV": 1.91}, {"dissociative ionisation": "e⁻ + PtMe3(OH) → PtMe3 + OH⁺ + 2 e⁻", "eV": {"ωB97M-V": 16.04, "PBE0-D3(BJ)": 15.94, "r²SCAN-D4": 16.06, "B2GP-PLYP-D3(BJ)": 16.09, "CCSD(T)": 16.12}, "agreement": "They agree on its sign, and span 0.18 eV (1% of ωB97M-V's).", "of_which_eV": {"zero-point": -0.27, "spin–orbit": 0.01}, "dissociation_energy_of_PtMe3(OH)⁺_into_these_in_ωB97M-V_eV": 8.3}, {"dissociative attachment": "e⁻ + PtMe3(OH) → PtMe3⁻ + OH", "eV": {"ωB97M-V": 1.06, "PBE0-D3(BJ)": 1.13, "r²SCAN-D4": 1.32, "B2GP-PLYP-D3(BJ)": 1.2, "CCSD(T)": 1.09}, "agreement": "They agree on its sign, and span 0.26 eV (25% of ωB97M-V's).", "of_which_eV": {"zero-point": -0.3, "spin–orbit": 0.04}, "dissociation_energy_of_PtMe3(OH)⁻_into_these_in_ωB97M-V_eV": 2.93}, {"dissociative attachment": "e⁻ + PtMe3(OH) → PtMe3 + OH⁻", "eV": {"ωB97M-V": 1.35, "PBE0-D3(BJ)": 1.41, "r²SCAN-D4": 1.46, "B2GP-PLYP-D3(BJ)": 1.42, "CCSD(T)": 1.42}, "agreement": "They agree on its sign, and span 0.11 eV (8% of ωB97M-V's).", "of_which_eV": {"zero-point": -0.23, "spin–orbit": 0.01}, "dissociation_energy_of_PtMe3(OH)⁻_into_these_in_ωB97M-V_eV": 3.22}, {"ion pair": "e⁻ + PtMe3(OH) → PtMe3⁺ + OH⁻ + e⁻", "eV": {"ωB97M-V": 7.94, "PBE0-D3(BJ)": 7.92, "r²SCAN-D4": 7.96, "B2GP-PLYP-D3(BJ)": 7.83, "CCSD(T)": 7.91}, "agreement": "They agree on its sign, and span 0.13 eV (2% of ωB97M-V's).", "of_which_eV": {"zero-point": -0.15, "spin–orbit": 0.02}}]}], "notes": ["In ωB97M-V the lowest dissociative ionisation here is e⁻ + PtMe3(OH) → PtMe3⁺ + OH + 2 e⁻, at 9.64 eV. It's the lowest in the other methods too.", "In ωB97M-V the lowest dissociative attachment here is e⁻ + PtMe3(OH) → PtMe2(OH)⁻ + CH3, at -0.17 eV. It's the lowest in the other methods too."]}, "structures": [{"species": "PtMe3(OH)", "spin": "singlet", "in_ωB97X-D3(BJ)": {"parts": [{"part": "Pt", "count": 1, "Hirshfeld_charge_e": 0.53}, {"part": "Me", "count": 1, "distances_Å": {"Pt–C": 1.998}, "Hirshfeld_charge_e": -0.01}, {"part": "Me", "count": 2, "distances_Å": {"Pt–C": 2.034}, "Hirshfeld_charge_e": -0.1}, {"part": "OH", "count": 1, "distances_Å": {"Pt–O": 1.972}, "Hirshfeld_charge_e": -0.32}], "angles_degrees": {"C–Pt–C": [78, 92, 93], "C–Pt–O": [94, 140, 141]}, "zero_point_energy_eV": 3.392, "atoms_Å": "Pt 0.000 0.000 0.000; C 0.351 0.248 1.951; H -0.426 -0.301 2.504; H 1.343 -0.175 2.167; H 0.325 1.313 2.217; C 1.340 1.444 -0.506; H 1.459 2.231 0.254; H 1.088 1.926 -1.464; H 2.299 0.908 -0.612; C -1.187 1.643 -0.113; H -2.107 1.377 0.433; H -0.780 2.577 0.301; H -1.438 1.817 -1.174; O -0.159 -1.961 0.126; H -0.066 -2.384 0.986"}}, {"species": "PtMe3(OH)⁺", "spin": "doublet", "⟨S²⟩_in_ωB97M-V": 0.76, "starts_relaxed": {"by the learned potential": 32, "by DFT": 4}, "in_ωB97X-D3(BJ)": {"parts": [{"part": "Pt", "count": 1, "Hirshfeld_charge_e": 0.6, "Hirshfeld_spin": 0.57}, {"part": "Me", "count": 1, "distances_Å": {"Pt–C": 2.025}, "Hirshfeld_charge_e": 0.1, "Hirshfeld_spin": -0.02}, {"part": "Me", "count": 1, "distances_Å": {"Pt–C": 3.277}, "Hirshfeld_charge_e": 0.15, "Hirshfeld_spin": 0.01}, {"part": "Me", "count": 1, "distances_Å": {"Pt–C": 2.266}, "Hirshfeld_charge_e": 0.15, "Hirshfeld_spin": 0.08}, {"part": "OH", "count": 1, "distances_Å": {"Pt–O": 1.847}, "Hirshfeld_charge_e": -0.01, "Hirshfeld_spin": 0.35}], "angles_degrees": {"C–Pt–C": [24, 95, 119], "C–Pt–O": [94, 147, 171]}, "zero_point_energy_eV": 3.451, "atoms_Å": "Pt 0.000 0.000 0.000; C -0.392 0.281 1.967; H -1.283 -0.316 2.209; H 0.492 -0.056 2.525; H -0.579 1.350 2.134; C 0.027 2.595 -2.002; H -0.419 3.018 0.136; H 0.260 1.730 -2.642; H 0.859 3.310 -2.078; C -0.185 2.190 -0.550; H -1.113 1.533 -0.435; H 0.779 1.782 -0.089; H -0.877 3.079 -2.395; O 0.208 -1.827 0.172; H 0.103 -2.241 1.046"}}, {"species": "PtMe3(OH)⁻", "spin": "doublet", "⟨S²⟩_in_ωB97M-V": 0.75, "spins_relaxed": ["doublet", "quartet"], "starts_relaxed": {"by the learned potential": 28, "by DFT": 5}, "in_ωB97X-D3(BJ)": {"parts": [{"part": "Pt", "count": 1, "Hirshfeld_charge_e": -0.11, "Hirshfeld_spin": 0.81}, {"part": "Me", "count": 1, "distances_Å": {"Pt–C": 2.053}, "Hirshfeld_charge_e": -0.39, "Hirshfeld_spin": 0.05}, {"part": "Me", "count": 1, "distances_Å": {"Pt–C": 3.867}, "Hirshfeld_charge_e": -0.06, "Hirshfeld_spin": 0.0}, {"part": "Me", "count": 1, "distances_Å": {"Pt–C": 3.939}, "Hirshfeld_charge_e": -0.03, "Hirshfeld_spin": 0.0}, {"part": "OH", "count": 1, "distances_Å": {"Pt–O": 1.986}, "Hirshfeld_charge_e": -0.41, "Hirshfeld_spin": 0.14}], "angles_degrees": {"C–Pt–C": [23, 70, 77], "C–Pt–O": [104, 116, 168]}, "zero_point_energy_eV": 3.336, "atoms_Å": "Pt 0.000 0.000 0.000; C -0.818 1.439 1.215; H -1.574 1.050 1.928; H 0.007 1.862 1.831; H -1.273 2.292 0.672; C 0.510 3.231 -2.062; H 2.133 4.394 -1.146; H -0.087 2.339 -1.810; H 1.050 3.021 -3.002; C 1.476 3.535 -0.920; H 0.926 3.755 0.008; H 2.105 2.657 -0.706; H -0.177 4.074 -2.252; O 0.407 -1.470 -1.272; H 0.604 -1.055 -2.121"}}], "run_times": ["ωB97X-D3(BJ) relaxations of a neutral species, with its vibrations, and its single points in four functionals and with spin–orbit coupling, and its ions at that structure, its Hartree–Fock orbitals and its dipole in small fields, in PySCF, 2 runs (13 to 15 atoms): 771 to 1,251 s each on 8 vCPUs (AMD EPYC, Intel Xeon).", "CCSD(T) in a quadruple-zeta basis, in PySCF, 18 runs (11 to 15 atoms): 167 to 5,494 s each on 16 vCPUs (AMD EPYC, Intel Xeon).", "search over the ions' shapes, conformers and spins, with the learned potential OrbMol-v2, 4 runs (4 to 15 atoms): 24 to 86 s each on 4 vCPUs (AMD EPYC).", "ωB97X-D3(BJ) relaxations of a cation, with its vibrations, and its single points in four functionals and with spin–orbit coupling, in PySCF, 2 runs (13 to 15 atoms): 232 to 686 s each on 8 vCPUs (AMD EPYC).", "ωB97X-D3(BJ) relaxations of an anion, with its vibrations, and its single points in four functionals and with spin–orbit coupling, in PySCF, 2 runs (13 to 15 atoms): 306 to 1,319 s each on 8 vCPUs (AMD EPYC).", "search over shapes, conformers and spins, with the learned potential OrbMol-v2 (11 atoms): 36 s on 4 vCPUs (AMD EPYC).", "ωB97X-D3(BJ) relaxations of a neutral species, with its vibrations, and its single points in four functionals and with spin–orbit coupling, and its ions at that structure, its Hartree–Fock orbitals and its dipole in small fields, in PySCF, 3 runs (2 to 11 atoms): 21 to 1,334 s each on 4 vCPUs (AMD EPYC).", "ωB97X-D3(BJ) relaxations of a cation, with its vibrations, and its single points in four functionals and with spin–orbit coupling, in PySCF, 3 runs (2 to 11 atoms): 16 to 600 s each on 4 vCPUs (AMD EPYC).", "ωB97X-D3(BJ) relaxations of an anion, with its vibrations, and its single points in four functionals and with spin–orbit coupling, in PySCF, 3 runs (2 to 11 atoms): 16 to 812 s each on 4 vCPUs (AMD EPYC).", "CCSD(T) in a quadruple-zeta basis, in PySCF, 6 runs (2 to 4 atoms): 8 to 14 s each on 4 vCPUs (AMD EPYC)."]}